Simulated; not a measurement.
{"property": "formation energy and charge levels of a defect in a 2D semiconductor or insulator", "host": "monolayer WS₂ (2H) under 4% biaxial tension", "formula": "WS2", "defect": "W on a site of S", "symbol": "W_S", "series": ["Atoms on a site of S, in monolayer WS₂ under 4% biaxial tension, with what is put in changing", "W_S in monolayer WS₂, with the biaxial strain changing"], "method": "Plane-wave PAW DFT in our DFT code, on a free-standing monolayer that repeats only in its plane, with no symmetry and no vibrations. r²SCAN+rVV10 made 100 rough relaxations in a cell of 48 sites at one k-point, from different sites, remade bonds, random moves and net spins, and from the lowest neutral shapes among 120 relaxations in the learned potential PET-MAD and in another. r²SCAN+rVV10 relaxed the lowest few at each charge in the main cell of 108 sites at Γ, and HSE06, which has no dispersion here, relaxed the lowest few of those, and each charge's shape at the next. r²SCAN+rVV10 also tried HSE06's lowest. rev-vdW-DF2 relaxed only r²SCAN+rVV10's lowest, or failing that HSE06's. Each of these three functionals has its own lattice, which is strained and held. Forces were brought under 0.025 eV/Å. The charges from −2 to +2 were tried. The screened hybrid is a single point on HSE06's structure. It is r²SCAN with a share of exact exchange that follows the sheet's calculated screening, from 6% at short range to 100% at long range. Spin–orbit coupling is only in the values that name it, which are single points with any moment along the normal. Each listed charge's lowest state in the main cell was tested by our DFT code's search for lower electronic states. A charged cell is corrected to a lone defect by our own form of the dielectric-slab correction (after Komsa and others, Phys. Rev. X 4, 031044), with r²SCAN+rVV10's static polarisabilities and the far atoms' potentials.", "lab_check_and_known_error": "This kind missed its lab check for levels, sites and ionisation energies, and passed it for the type of doping. The levels were measured by tunnelling in Mo and W dichalcogenides on substrates, while these sheets are free, and are themselves uncertain by 0.1 to 0.35 eV. With spin–orbit shifts added, HSE06's one-electron levels missed 21 measured depths by 0.30 eV on average (14% of the gap, against a mark of 10%), mostly by being shallower, and ordered 87% of clearly different pairs rightly. Its charge transition levels missed 12 by 0.29 eV (15%), the screened hybrid's by 0.27 (14%), and both ordered only 55% rightly. HSE06 had the measured type of doping in 24 of 26 cases, and the site, shape or spin in 10 of 14, some of them measured on thicker crystals, and two hosts' ionisation energies missed by 3% on average. Before doubtful measurements were set aside those were 25 of 29, 10 of 15 and, for three hosts, 6%. No formation energy was checked against a measurement. In r²SCAN+rVV10, and mostly in Mo and W dichalcogenides, a cell about twice as large moved formation energies and levels by 0.02 eV on average (under 1% of the mean energy or gap), though a shallow carrier's can move by 0.2. In that functional VASP repeated 49 formation energies to 0.02 eV on average (0.7% of their mean size), and 99 levels to under 0.01 eV (0.3% of the gap). In 59 cases from across this kind, a search with three times the starts found an HSE06 state that was over 0.1 eV lower (4% of a typical gap) at 10 of 195 charges, by up to 0.85 eV, though at none in a Mo or W dichalcogenide.", "definitions": "A defect counts as named while its guests stay near their sites and no other atom leaves its own by most of a bond. Other defects of the same atoms, such as swaps, weren't searched in full. Charge transition levels are thermodynamic, between the lowest shapes and spins found at each charge, and include the weakly screened energy of charging a sheet in vacuum. Of the band gaps, only the screened hybrid's and G₀W₀'s have that energy too, so a level just beyond another method's edge (a negative depth) can be inside a free sheet's gap. The screened hybrid's depths can be a few tenths of an eV too large, as its gap is mostly wider than G₀W₀'s and lacks spin–orbit coupling. A substrate or a dielectric would narrow the gap, and make donors and acceptors shallower. A carrier spreads over the cell if its mean weight on the outer half of the atoms is over 60% of that on all. A charge that is only such a carrier isn't counted, and a method that doesn't hold a charge has no value for its levels. A defect that is positive at mid-gap acts as a donor, and one that is negative as an acceptor, while a neutral one may still be a deep trap. There two charges are given where a level lies within 0.1 eV, and a neutral defect's spread carrier counts as given up. The screening length is 2π times the in-plane polarisability. One-electron levels are Kohn–Sham eigenvalues above that method's valence band, aligned by the far atoms with no charge correction. They're among the ten bands on either side of the last filled one, less those that spread over the cell. Without spin or spin–orbit coupling each holds two electrons. HSE06's solid reservoirs have r²SCAN+rVV10's cells, which are scaled to its own minimum unless they hold layers, chains or molecules. In a limit that is rich in one of the host's elements, the monolayer sets the other's, and no further compound is considered. A method in which the monolayer is unstable against its elements has no such limits. Heights count from the bent sheet, and nearest atoms are in Å from the defect's middle, with z along the normal. Moments are Hirshfeld's. A small v is a vacancy.", "notes": ["W_S(+1) is counted, in r²SCAN+rVV10 and the runs that start from it, with another shape. There: One W lies on a site of S, with 3 W at 2.53 Å and 1 S at 3.01 Å.", "In HSE06 the level to the charge +2 lies well inside the valence band, and isn't listed.", "In HSE06 the level to the charge -2 lies well inside the conduction band, and isn't listed.", "In HSE06 the charge +1 is stable over less than 0.15 eV, which is within the method's error.", "In HSE06 the charge -1 is stable over less than 0.15 eV, which is within the method's error."], "host_values": {"lattice_constants_Å": {"HSE06": [3.285], "r²SCAN+rVV10": [3.297], "rev-vdW-DF2": [3.3]}, "bonds_in_HSE06_Å": {"W–S": [2.43]}, "band_gap_eV": {"HSE06": 1.38, "screened hybrid": 1.91, "r²SCAN+rVV10": 1.02, "rev-vdW-DF2": 1.01, "r²SCAN+rVV10 with spin–orbit coupling": 0.99}, "valence_band_from_the_vacuum_eV": {"HSE06": -5.89, "screened hybrid": -6.17, "r²SCAN+rVV10": -5.69, "rev-vdW-DF2": -5.74, "r²SCAN+rVV10 with spin–orbit coupling": -5.67}, "static_screening_length_in_r²SCAN+rVV10_Å": 41.2, "formation_energy_eV_per_formula_unit": {"HSE06": -2.58, "r²SCAN+rVV10": -2.39, "rev-vdW-DF2": -2.34}}, "formation_energy_when_neutral_eV": {"from bcc W and α-S": {"HSE06": 6.68, "r²SCAN+rVV10": 6.74, "rev-vdW-DF2": 6.48}, "W-rich": {"HSE06": 5.39, "r²SCAN+rVV10": 5.54, "rev-vdW-DF2": 5.31}, "S-rich": {"HSE06": 9.27, "r²SCAN+rVV10": 9.13, "rev-vdW-DF2": 8.82}}, "charge_with_the_Fermi_level_at_mid_gap": {"HSE06": "0", "screened hybrid": "0", "r²SCAN+rVV10": "0", "rev-vdW-DF2": "0"}, "charges_stable_within_the_gap": {"HSE06": [1, 0, -1], "screened hybrid": [1, 0, -1]}, "charge_transition_levels": [{"transition": "(+1/0)", "caution": "Some of these results are doubtful; see the notes after them.", "from_the_vacuum_eV": {"HSE06": -5.82, "screened hybrid": -5.75, "r²SCAN+rVV10": -5.76, "rev-vdW-DF2": -5.82, "r²SCAN+rVV10 with spin–orbit coupling": -5.76}, "above_the_valence_band_eV": {"HSE06": 0.07, "screened hybrid": 0.41, "r²SCAN+rVV10": -0.07, "rev-vdW-DF2": -0.08, "r²SCAN+rVV10 with spin–orbit coupling": -0.09}, "below_the_conduction_band_eV": {"HSE06": 1.31, "screened hybrid": 1.49, "r²SCAN+rVV10": 1.08, "rev-vdW-DF2": 1.09, "r²SCAN+rVV10 with spin–orbit coupling": 1.08}, "notes_on_the_results": {"caution": ["At the charge +1, r²SCAN+rVV10 has another shape or spin than HSE06, and rev-vdW-DF2 starts from that."]}}, {"transition": "(0/-1)", "from_the_vacuum_eV": {"HSE06": -4.55, "screened hybrid": -4.58, "r²SCAN+rVV10": -4.62, "rev-vdW-DF2": -4.64, "r²SCAN+rVV10 with spin–orbit coupling": -4.62}, "above_the_valence_band_eV": {"HSE06": 1.34, "screened hybrid": 1.58, "r²SCAN+rVV10": 1.07, "rev-vdW-DF2": 1.09, "r²SCAN+rVV10 with spin–orbit coupling": 1.05}, "below_the_conduction_band_eV": {"HSE06": 0.04, "screened hybrid": 0.32, "r²SCAN+rVV10": -0.06, "rev-vdW-DF2": -0.09, "r²SCAN+rVV10 with spin–orbit coupling": -0.06}}], "agreement_of_the_methods": "HSE06, r²SCAN+rVV10 and rev-vdW-DF2 agree on the sign of the formation energy from the elements, and span 0.26 eV, or 4% of the largest. HSE06, screened hybrid, r²SCAN+rVV10 and rev-vdW-DF2 agree on its charge at mid-gap. From the vacuum, the 4 functionals' (+1/0) levels span 0.07 eV, or 5% of HSE06's gap. From the vacuum, the 4 functionals' (0/-1) levels span 0.09 eV, or 7% of HSE06's gap.", "states": [{"charge": 1, "method": "HSE06", "net_spin_μB": 1, "structure": "One W lies 0.20 Å outwards and 0.54 Å sideways from a site of S, with 4 W at 2.52 (×2), 2.86 and 3.70 Å and 2 S at 2.71 Å.", "largest_moments_μB": ["W 0.96", "W 0.08", "W -0.06", "W -0.06"], "Bader_charges_e": ["W +0.51"], "one_electron_levels_in_the_gap_eV": {"HSE06": ["1.04: up, empty, 76% on W, 24% on S", "1.17: up, empty, 79% on W, 21% on S", "1.31: down, empty, 75% on W, 25% on S"], "r²SCAN+rVV10 with spin–orbit coupling": ["0.18: filled", "0.58: empty", "0.68: empty", "0.76: empty", "0.96: empty"]}, "charge_correction_eV": 0.79, "nearest_atoms": ["W 0.00 0.00 1.63", "W 2.02 1.17 -0.02", "W 0.47 -1.65 -0.21", "W -1.20 1.23 -0.21", "S -2.70 0.23 1.46", "S -1.15 -2.45 1.46", "S 0.48 0.27 -1.69", "S 3.68 0.25 1.50", "S 2.06 3.06 1.50", "S -1.14 3.07 1.41", "S 2.09 -2.52 1.41", "W -2.84 -1.64 -0.07"], "next_states_found": [{"higher_by_eV": {"HSE06": 0.02}, "net_spin_μB": 1, "structure": "One W lies on a site of S, with 3 W at 2.53 Å and 1 S at 3.04 Å."}, {"higher_by_eV": {"HSE06": 0.09}, "net_spin_μB": 1, "structure": "One W lies 0.39 Å inwards and 0.70 Å sideways from a site of S, with 3 S at 2.42 and 2.65 (×2) Å and 4 W at 2.46 (×2), 2.79 and 3.27 Å."}]}, {"charge": 0, "method": "HSE06", "net_spin_μB": 0, "structure": "One W lies 0.42 Å inwards and 0.82 Å sideways from a site of S, with 3 S at 2.43 and 2.58 (×2) Å and 4 W at 2.44 (×2), 2.86 and 3.17 Å.", "Bader_charges_e": ["W +0.60"], "one_electron_levels_in_the_gap_eV": {"HSE06": ["0.04: filled, 73% on W, 27% on S", "1.15: empty, 81% on W, 19% on S"], "r²SCAN+rVV10 with spin–orbit coupling": ["0.09 (×2): filled", "0.74 (×2): empty"]}, "nearest_atoms": ["W 0.00 0.00 1.08", "W -2.32 1.34 0.08", "S -0.60 0.35 -1.24", "W 1.17 1.71 -0.20", "W -0.90 -1.87 -0.20", "S 2.50 0.46 1.53", "S 0.86 -2.40 1.53", "W 2.58 -1.49 0.02", "S -2.25 3.24 1.54", "S -3.93 0.32 1.54", "S -2.44 -2.60 1.44", "S 1.03 3.42 1.44"], "next_states_found": [{"higher_by_eV": {"HSE06": 0.18}, "net_spin_μB": 2, "structure": "One W lies 0.25 Å outwards and 0.20 Å sideways from a site of S, with 3 W at 2.53 and 2.69 (×2) Å and 2 S at 3.05 Å."}]}, {"charge": -1, "method": "HSE06", "net_spin_μB": 1, "structure": "One W lies 0.40 Å inwards and 0.78 Å sideways from a site of S, with 4 W at 2.44 (×2), 2.82 and 3.24 Å and 3 S at 2.44 and 2.59 (×2) Å.", "largest_moments_μB": ["W 0.56", "W 0.25", "W -0.09", "W -0.09", "W 0.07", "W 0.07"], "Bader_charges_e": ["W +0.58"], "one_electron_levels_in_the_gap_eV": {"HSE06": ["0.06: up, filled, 61% on W, 39% on S", "0.20: up, filled, 73% on W, 27% on S", "0.75: up, filled, 81% on W, 19% on S", "0.09: down, filled, 60% on W, 40% on S", "0.18: down, filled, 73% on W, 27% on S"], "r²SCAN+rVV10 with spin–orbit coupling": ["0.08 (×2): filled", "0.22 (×2): filled", "0.62: filled"]}, "charge_correction_eV": 0.65, "nearest_atoms": ["W 0.00 0.00 1.09", "W -2.28 1.32 0.09", "W 1.19 1.70 -0.20", "W -0.88 -1.88 -0.20", "S -0.57 0.33 -1.26", "S 2.53 0.43 1.50", "S 0.89 -2.41 1.50", "S -2.22 3.23 1.54", "S -3.90 0.30 1.54", "W 2.64 -1.52 0.00", "S -2.42 -2.62 1.45", "S 1.06 3.40 1.45"], "next_states_found": [{"higher_by_eV": {"HSE06": 0.19}, "net_spin_μB": 3, "structure": "One W lies 0.25 Å outwards from a site of S, with 3 W at 2.65 Å."}]}], "lowest_neutral_shapes_of_the_search": [{"method": "r²SCAN+rVV10, roughly, in the small cell", "above_the_lowest_eV": 0.0, "net_spin_μB": 0, "structure": "One W lies 0.40 Å inwards and 0.81 Å sideways from a site of S, with 4 W at 2.44 (×2), 2.86 and 3.20 Å and 3 S at 2.46, 2.59 and 2.61 Å."}, {"method": "r²SCAN+rVV10, roughly, in the small cell", "above_the_lowest_eV": 0.13, "net_spin_μB": 2, "structure": "One W lies 0.21 Å outwards and 0.17 Å sideways from a site of S, with 3 W at 2.51 and 2.66 (×2) Å and 2 S at 3.09 Å."}, {"method": "r²SCAN+rVV10, roughly, in the small cell", "above_the_lowest_eV": 0.17, "net_spin_μB": 2, "structure": "One W lies 0.62 Å sideways from a site of S, with 4 W at 2.50 (×2), 2.86 and 3.51 Å and 3 S at 2.71 (×2) and 3.13 Å."}, {"method": "r²SCAN+rVV10, roughly, in the small cell", "above_the_lowest_eV": 0.46, "net_spin_μB": 0, "structure": "One W lies 1.21 Å sideways from a site of S, with 4 W at 2.33, 2.66, 3.12 and 3.36 Å and 3 S at 2.42, 2.59 and 2.63 Å. Of the host's atoms, these have drawn apart: S–W from 2.44 to 3.39 Å."}], "run_times": ["r²SCAN+rVV10 single point in our DFT code (48 atoms): 14 s on 4 vCPUs (AMD EPYC).", "r²SCAN+rVV10 rough relaxations of the search, up to eight in turn, in our DFT code, 20 runs (48 atoms): 80 to 1,824 s each on 4 vCPUs (AMD EPYC, Intel Xeon).", "relaxations with a learned potential, and not DFT (48 atoms): 7 s on one shared H100.", "relaxations with the learned potential PET-MAD, and not DFT (48 atoms): 76 s on 16 vCPUs (Intel Xeon).", "r²SCAN+rVV10 single point in our DFT code, 6 runs (108 atoms): 26 to 55 s each on 16 vCPUs (AMD EPYC, Intel Xeon).", "r²SCAN+rVV10 relaxation in our DFT code, 16 runs (108 atoms): 49 to 393 s each on 16 vCPUs (AMD EPYC, Intel Xeon).", "HSE06 single point in our DFT code (108 atoms): 100 s on 16 vCPUs (AMD EPYC).", "HSE06 relaxation in our DFT code, 14 runs (108 atoms): 195 to 2,895 s each on 16 vCPUs (AMD EPYC, AMD EPYC 9755, Intel Xeon, Intel Xeon 6975P-C).", "HSE06 search for a lower electronic state in our DFT code, 6 runs (108 atoms): 1,016 to 1,552 s each on 32 vCPUs (AMD EPYC 9755, Intel Xeon).", "r²SCAN+rVV10 search for a lower electronic state in our DFT code, 4 runs (108 atoms): 172 to 429 s each on 16 vCPUs (AMD EPYC, Intel Xeon).", "screened hybrid single point in our DFT code (108 atoms): 735 s on 16 vCPUs (AMD EPYC).", "screened hybrid single point with a search for a lower electronic state in our DFT code, 5 runs (108 atoms): 36 to 94 s each on one H100.", "rev-vdW-DF2 single point in our DFT code (108 atoms): 43 s on 16 vCPUs (Intel Xeon).", "rev-vdW-DF2 relaxation with a search for a lower electronic state in our DFT code, 5 runs (108 atoms): 55 to 250 s each on 16 vCPUs (AMD EPYC, Intel Xeon).", "r²SCAN+rVV10 spin–orbit single point in our DFT code (108 atoms): 14 s on one H100.", "r²SCAN+rVV10 spin–orbit single point with a search for a lower electronic state in our DFT code, 4 runs (108 atoms): 17 to 34 s each on one H100."]}